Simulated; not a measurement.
{"formula": "Sr2Sb2O2Se3", "space_group": "C2/m", "property": "large polarons", "method": {"name": "r²SCAN, by Fröhlich's model and Feynman's solution of it, from the band masses, the Born charges and the vibrations at Γ", "program": "dft", "known_error": "In our tests on six simple semiconductors and halides, the electrons' coupling lay within 20% of the value that follows from measurements in five (listed by Devreese, arXiv:cond-mat/0004497) and was half of it in CuCl (whose measured phonon we took from memory), and holes, edges of d or f bands and compounds of Pb, Bi or Po weren't tested."}, "notes": ["The values leave out spin–orbit coupling.", "The remaining notes are on the crystal's structure and ground state.", "A measured crystal that otherwise matches it is reported with a distortion to a lower symmetry, which the calculated one lacks."], "caution": "Some of these results are doubtful; see the notes after them.", "structure": {"cell": {"a": 13.393, "b": 4.036, "c": 9.559, "beta": 123.41}, "sites": [["Sr", "4i", 0.1022, 0, 0.3938], ["Sb", "4i", 0.3082, 0, 0.8553], ["O", "4i", 0.3137, 0, 0.6547], ["Se", "2a", 0, 0, 0], ["Se", "4i", 0.3686, 0, 0.2966]], "relaxed_in": "r²SCAN", "starting_structure": "a measured one from the Crystallography Open Database"}, "values": {"electron_frohlich_coupling": null, "electron_polaron_binding_meV": null, "electron_polaron_mass_m_e": null, "hole_frohlich_coupling": null, "hole_polaron_binding_meV": null, "hole_polaron_mass_m_e": null, "mean_longitudinal_polar_phonon_meV": null}, "ground_state": {"method": "r²SCAN", "program": "dft", "energy_above_hull_meV_per_atom": 0, "magnetic_order": "none"}, "notes_on_the_results": {"notes": ["A vibration at Γ is imaginary, at 20i cm⁻¹, so the crystal would distort. That vibration's kinetic energy is 50% Se and 50% Sb. The model can't be solved with that vibration. ε∞, which doesn't depend on the vibrations, is 9.79.", "The remaining notes are on the crystal's structure and ground state.", "The crystal's relaxation began in space group P2_1/c with 18 atoms in the primitive cell, and ended within 0.03 Å of the higher symmetry of space group C2/m.", "Without spin–orbit coupling, a narrow gap in r²SCAN of a compound of Sb, Te, Hg or Tl can be too wide as well as too narrow."]}, "run_times": {"this_property": ["r²SCAN DFPT Γ-point phonons, permittivity and Born charges with their ground state (9 atoms, 108 k-points, 375-point k-mesh for the density and further k-points of its own for the field's response): 1.9 min on 16 vCPUs (AMD EPYC).", "r²SCAN DFPT Γ-point phonons with their ground state (9 atoms, 432 k-points): 68 s on 16 vCPUs (AMD EPYC).", "r²SCAN single point with band energies, 2 runs (9 atoms, 108 k-points, bands at 105 k-points): 9 to 11 s each on 16 vCPUs (AMD EPYC).", "r²SCAN single point with band energies, 5 runs (9 atoms, 108 k-points): from 11 s (bands at 15 k-points) to 21 s (bands at 35 k-points) on 4 vCPUs (AMD EPYC), summing to 73 s.", "Together these used 58 vCPU-minutes."]}}